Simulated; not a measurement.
{"formula": "KCd2GaO4", "space_group": "I-42m", "property": "relaxed structure and formation energy", "method": {"name": "r²SCAN", "program": "dft", "known_error": "On oxides and halides in our tests, it missed measured formation enthalpies by 0.07 eV per atom and volumes by 1% on average. Its competing phases and elements may have used any of our builds. Put on one zero, their energies agreed within 0.13 meV per atom in nine of ten, but about one magnetic run in fifty ended in another state."}, "notes": ["A learned potential took the relaxation's first steps, and DFT finished it. No distortion of lower symmetry was looked for, except any that an order of spins or orbitals brings, so the crystal may be unstable against one.", "The hull is built from a list of measured and predicted phases of these elements, in the same method. Most of those were relaxed by a learned potential and then loosely by DFT, which in a few left the potential's cell as it was.", "The formation energy is relative to bcc K, hcp Cd, α-Ga and O₂ molecules.", "Our list of phases has no other structure of this formula, so none was compared.", "The gap of an oxide of Zn, Cd, In or tetravalent Sn in r²SCAN is often half the real one."], "structure": {"cell": {"a": 5.634, "c": 7.488}, "sites": [["K", "2a", 0, 0, 0], ["Cd", "4d", 0, 0.5, 0.25], ["Ga", "2b", 0, 0, 0.5], ["O", "8i", 0.1937, 0.1937, 0.3634]], "relaxed_in": "r²SCAN", "before_relaxation": {"source": "a calculated one from the Alexandria database", "space_group": "I-42m", "cell": {"a": 5.644, "c": 7.943}, "sites": [["K", "2a", 0, 0, 0], ["Cd", "4d", 0, 0.5, 0.25], ["Ga", "2b", 0, 0, 0.5], ["O", "8i", 0.1946, 0.1946, 0.3674]]}}, "values": {"formation_energy_eV_per_atom": -1.595, "energy_above_hull_meV_per_atom": 56, "cohesive_energy_eV_per_atom": 3.74, "band_gap_eV": 1.42, "gap_is_direct": true, "least_direct_gap_eV": 1.42, "density_g_per_cm3": 5.56, "volume_Å3_per_atom": 14.85, "magnetic_order": "none", "dimensions_of_bonding": 3, "is_polar": false, "nearest_neighbours_Å": {"Ga–O": 1.85, "Cd–O": 2.21, "K–O": 2.65}, "neighbours": {"K": "8 O (4 at 2.65 and 4 at 3.13 Å) [distorted KO₈ triangular dodecahedron]", "Cd": "4 O at 2.21 Å [CdO₄, with angles of 98 and 135°]", "Ga": "4 O at 1.85 Å [GaO₄ tetrahedron]", "O": "1 Ga at 1.85 Å, 2 Cd at 2.21 Å and 2 K at 2.65 and 3.13 Å"}, "shortest_distances_of_other_pairs_Å": {"K–Cd": 3.38, "Cd–Ga": 3.38, "K–Ga": 3.74, "Cd–Cd": 3.74}, "lowest_mixture_of_other_formulas": [{"formula": "CdO", "space_group": "Fm-3m", "share_of_atoms": 0.5, "formation_energy_eV_per_atom": -1.257, "structure_is_from": "the Materials Project"}, {"formula": "KGaO2", "space_group": "Pbca", "share_of_atoms": 0.5, "formation_energy_eV_per_atom": -2.046, "structure_is_from": "the Materials Project"}], "energy_above_that_mixture_meV_per_atom": 56}, "notes_on_the_results": {"notes": ["Through its 4 O, Cd shares corners with 4 Cd (Cd–O–Cd 129°) and 4 Ga. Through its 4 O, Ga shares corners with 8 Cd. That count leaves out K.", "No moments survive from a start with parallel spins.", "The band gap is direct, at Γ."]}, "run_times": {"relaxation_and_ground_state": ["The learned potential PET-MAD, first guess at the structure, which DFT may not use (8 atoms): 10 s on 4 vCPUs (AMD EPYC).", "r²SCAN single point, 2 runs (8 atoms): 9 s (75 k-points, spin-polarised) and 10 s (7×7×7 k-mesh) on 4 vCPUs (Intel Xeon).", "r²SCAN relaxation (8 atoms, 75 k-points, 5 steps): 15 s on 4 vCPUs (Intel Xeon).", "r²SCAN single point with band energies, 3 runs (8 atoms, 75 k-points): from 6 s (bands at 17 k-points) to 19 s (bands at 61 k-points) on 4 vCPUs (Intel Xeon), summing to 35 s.", "Together these used 5.3 vCPU-minutes."]}}